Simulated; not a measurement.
{"formula": "Ti2AgC", "space_group": "P6_3/mmc", "property": "magnetic ground state among collinear orders", "method": {"name": "r²SCAN", "program": "dft", "known_error": "On metals with no moment on V to Ni or in an f shell in our tests, it told rightly whether a magnet has a net moment or is an antiferromagnet in 4 of 7, gave moments to 7 of 18 that have no magnetic order, and made weak magnets' moments several times too large. Its competing phases and elements may have used any of our builds. Put on one zero, their energies agreed within 0.13 meV per atom in nine of ten, but about one magnetic run in fifty ended in another state."}, "notes": ["The moments are spins alone, and a site's is that within a sphere whose radius is about 0.4 of its atom's shortest bond."], "caution": "Some of these results are doubtful; see the notes after them.", "values": {"magnetic_order": "ferromagnetic", "kind_of_order_is_decided_in_this_method": false, "net_moment_μB_per_formula_unit": 0.55, "magnetisation_T": 0.11, "site_moments_μB": {"Ti": 0.11, "Ag": 0.04}, "spin_polarisation_at_fermi_level_percent": -32, "list_of_orders": [{"order": "parallel spins", "energy_meV_per_magnetic_atom": 0}, {"order": "no moments", "energy_meV_per_magnetic_atom": 6.2}]}, "structure": {"cell": {"a": 3.042, "c": 14.092}, "sites": [["Ti", "4f", "1/3", "2/3", 0.582], ["Ag", "2c", "1/3", "2/3", 0.25], ["C", "2a", 0, 0, 0]], "relaxed_in": "r²SCAN", "starting_structure": "a calculated one, made by putting other elements into a structure from the Materials Project or the Crystallography Open Database and relaxing it with the learned potential PET-OMat"}, "ground_state": {"method": "r²SCAN", "program": "dft", "energy_above_hull_meV_per_atom": 55}, "notes_on_the_results": {"notes": ["By their coarse meshes of k-points, the list's energies can be several meV off.", "The polarisation is averaged over about 0.1 eV, and is negative since it favours the minority spin.", "The magnetic order is undecided, since a rougher run with opposed spins, which are slight within the atomic spheres, ended near or below parallel spins and wasn't followed up. The values are for the lowest of the other states. DFT often gives a metal weak moments that the real one lacks, so this one's may not be real.", "No state is clearly lower than this one, of those found from seven collinear starts. The list's distances and energies, per Ti, are from rougher runs with fewer k-points, on the structure relaxed from parallel spins. With the two compared states relaxed and with the full k-points, the best other state lies 5.6 meV per Ti higher. One rougher run, whose opposed spins are slight within the atomic spheres, ended 1.0 meV per Ti above parallel spins, and isn't counted among the other states. So parallel spins may lead by less or not at all."]}}